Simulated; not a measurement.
{"material": "amorphous SiO₂/largely crystalline HfO₂ with an oxide layer of 75% Al and 25% Ag", "family": "dipole layers between amorphous silica and largely crystalline hafnia", "design": {"dopant": "Al", "codopant": "Ag", "share": 25}, "added_cations_1e14_per_cm2": {"Ag": 1.81, "Al": 5.44}, "method": "Learned potentials made this structure. NEP89 quenched the two films, and PET-MAD relaxed them, and then, with every mass set to 25 u, melted the middle of the stack at 5000 K, held it at 3200 K for 4.5 ps, cooled it to 1400 K in 9 ps and then to 100 K, and relaxed it. r²SCAN at 500 eV (PAW, Γ point, dipole correction) then relaxed it for up to 12 steps, towards 0.12 eV/Å. Atoms tagged 0 stayed where the potentials put them, and those tagged 2 moved as one body. The undoped stacks' and crystalline oxides' values were calculated beforehand in the DFT code, with the same PAW files. A threshold shift is the vacuum step of a blank, which is the same stack with a layer of HfO₂, less this stack's.", "check_against_measurements": "This method missed its check: for six elements, differences between mean shifts were 0.32 V off, where 0.25 was allowed and predicting no change gives 0.44. That supports a large change's direction, and not its size. The other quantities are unchecked. No measured shift was compared for Ag. Measured with Al alone, in other stacks: +40 mV for each 10¹⁴/cm² (Suarez-Segovia et al., IEEE Electron Device Letters), and +0.12 V for 0.56 nm of its oxide (Zheng et al., IEEE Transactions on Electron Devices, 2022).", "limits": "There is no silicon channel, gate metal or fixed charge, and the layer was put at the interface by hand. The potentials have no explicit long-range electrostatics. PET-MAD's energies favour large dipoles more than r²SCAN's do, so it probably exaggerates differences between layers. The slab's free faces can set its gap. The melt's height is fixed by an assumed volume for each oxide, which the added thickness mostly repeats.", "note": "This is one small glass. Its step scatters from glass to glass by 0.6 to 1.2 V, depending on the layer, so only the mean of many is a prediction. A state's shares are as the DFT code divides it among the atoms, and another division would give other shares.", "zero_of_the_shifts": "The blank only adds HfO₂ to HfO₂, which should shift nothing, yet its vacuum step lies 0.26 ± 0.05 V from that of the stack with no layer, for an unknown cause. So the zero of these shifts is unsure by about that much, and those from the blank were mostly more negative than the measured ones.", "threshold_shift_of_all_cells_V": {"mean": -0.353, "standard_error": 0.078, "cells": 125, "mean_from_the_stack_with_no_layer": -0.095}, "r2SCAN": {"vacuum_step_hafnia_less_silica_eV": -0.902, "slab_gap_eV": 3.586, "highest_filled_state_shares": {"Si": 0.0, "O": 0.94, "Hf": 0.05, "Al": 0.0, "Ag": 0.0}, "lowest_empty_state_shares": {"Si": 0.0, "O": 0.42, "Hf": 0.57, "Al": 0.0, "Ag": 0.0}, "threshold_shift_V": -0.258, "largest_force_left_eV_per_angstrom": 0.079, "dopants": {"Ag": {"effective_coordination_number": 3.22, "oxygen_bond_angstrom": 2.378, "share_of_its_oxygens_on_Si": 0.71, "share_of_its_oxygens_on_Hf": 0.57}, "Al": {"effective_coordination_number": 4.46, "oxygen_bond_angstrom": 1.821, "share_of_its_oxygens_on_Si": 0.19, "share_of_its_oxygens_on_Hf": 0.81}}, "Si_O_Si_bridges": 44, "oxygens_on_one_Si": 8, "O_O_bonds": 0}, "structure_from_the_learned_potentials": {"cell_angstrom": [10.5, 10.5, 29.0], "elements": "Si Si O O Si O Si O Si Si O O O O O O Si O O Si O O Si O O O O O Si O O O O Si O O Si Si O O Si O Si Si O O Si Si O O O O O O Si O O O O O O O Si O O Si O Si Si O O Si O O O O O O Hf O Hf O O O Hf O O O O O O O Hf O O Hf O O O Hf O Hf Hf Hf Hf O Hf O Hf Hf O Hf O O O O O Hf O O Hf Hf O O Hf Hf O O O O O O O O O Hf Hf O O O Hf O Hf Hf O O O O Al O Ag O Ag O O Al O Al Al Al O Al", "tags": "010100001110000111011110010011111110011000011100010101100011100111101110222111122111211111221222111121221221211221212112212121111211122211211112111111111111111111", "positions_angstrom": [[4.026, 0.804, 6.242], [8.19, 5.799, 11.923], [7.85, 9.579, 5.396], [7.976, 6.154, 10.311], [6.425, 9.243, 6.153], [7.815, 1.216, 8.61], [9.622, 6.257, 6.071], [5.628, 2.714, 8.889], [3.81, 8.114, 12.119], [2.572, 2.718, 10.818], [1.012, 5.924, 11.698], [0.784, 2.546, 5.551], [5.471, 4.987, 5.602], [0.204, 5.222, 5.371], [9.85, 6.064, 7.69], [5.056, 7.071, 12.105], [7.203, 2.497, 9.323], [1.792, 9.949, 9.616], [6.724, 6.075, 7.663], [7.124, 5.419, 9.118], [10.442, 4.381, 9.798], [3.528, 3.915, 10.304], [0.265, 4.521, 11.378], [9.876, 7.841, 5.724], [8.093, 5.905, 5.562], [4.256, 9.689, 11.917], [2.8, 4.302, 5.49], [1.184, 4.244, 7.564], [5.489, 5.91, 13.142], [7.624, 1.996, 10.85], [1.338, 6.499, 9.195], [2.153, 1.953, 9.458], [2.976, 3.469, 15.715], [4.686, 4.036, 9.186], [5.662, 5.165, 9.788], [3.598, 0.368, 7.775], [8.024, 10.09, 8.519], [1.391, 7.141, 10.691], [2.984, 8.086, 13.487], [4.524, 2.376, 6.086], [1.084, 0.961, 5.854], [5.212, 10.276, 5.769], [9.383, 9.387, 5.966], [8.479, 0.554, 11.117], [6.799, 5.143, 12.522], [3.493, 1.766, 11.76], [1.238, 4.073, 5.952], [2.177, 0.593, 8.564], [4.113, 4.438, 7.743], [4.944, 9.219, 15.18], [6.049, 7.687, 5.755], [2.896, 7.654, 10.881], [2.629, 0.649, 5.373], [8.012, 9.806, 10.123], [4.83, 0.399, 15.096], [6.734, 9.429, 7.756], [9.28, 9.691, 7.571], [1.032, 0.646, 7.442], [7.832, 3.943, 8.921], [1.3, 3.287, 11.693], [0.379, 8.393, 10.998], [10.432, 10.447, 5.272], [4.257, 4.004, 6.185], [6.119, 0.984, 14.351], [8.498, 7.057, 12.84], [0.818, 9.959, 10.928], [10.101, 0.536, 10.805], [0.467, 5.274, 8.584], [3.258, 0.336, 12.502], [8.253, 0.371, 12.668], [1.71, 10.425, 12.214], [6.55, 6.152, 6.069], [5.486, 9.667, 22.916], [7.951, 8.248, 21.573], [2.936, 9.791, 23.029], [6.578, 2.904, 18.873], [1.187, 6.368, 19.36], [0.239, 1.121, 21.006], [0.076, 1.052, 18.858], [10.459, 9.818, 23.072], [9.787, 1.244, 22.719], [1.303, 9.754, 19.281], [0.241, 8.163, 21.08], [4.055, 2.691, 18.775], [9.554, 4.581, 22.586], [0.512, 7.865, 17.314], [5.981, 7.788, 17.107], [0.201, 4.57, 20.969], [10.267, 0.583, 14.675], [9.394, 2.694, 18.378], [3.047, 6.448, 22.956], [7.976, 4.396, 21.402], [5.454, 1.16, 18.441], [0.551, 2.907, 22.865], [8.42, 6.274, 23.047], [6.707, 9.852, 21.346], [6.536, 9.901, 19.231], [3.511, 0.602, 14.096], [5.374, 4.838, 20.905], [10.11, 4.69, 18.94], [5.515, 1.192, 21.11], [2.003, 6.486, 17.514], [4.19, 8.13, 22.467], [1.88, 2.903, 21.34], [8.203, 0.678, 14.591], [2.703, 8.157, 21.053], [1.592, 9.854, 21.422], [1.248, 2.889, 19.346], [4.242, 0.944, 22.72], [7.78, 3.12, 17.126], [0.984, 4.654, 17.407], [9.613, 7.923, 22.624], [0.36, 6.334, 22.928], [5.563, 6.666, 14.593], [2.781, 4.695, 21.112], [8.468, 5.0, 17.642], [5.768, 1.634, 23.727], [2.436, 3.058, 17.644], [3.141, 6.62, 15.772], [8.638, 2.854, 23.428], [6.916, 6.222, 21.529], [5.313, 4.466, 18.853], [8.026, 0.764, 21.998], [6.356, 6.293, 19.025], [4.31, 4.831, 22.621], [5.124, 8.272, 18.803], [3.243, 7.94, 18.24], [2.408, 9.365, 16.174], [9.178, 6.412, 19.636], [3.467, 2.908, 22.79], [1.755, 1.066, 17.552], [5.433, 8.099, 20.819], [8.233, 2.556, 15.321], [5.539, 6.66, 22.903], [2.72, 1.039, 21.198], [1.674, 6.358, 21.358], [4.326, 4.935, 15.633], [9.712, 10.424, 17.236], [5.999, 4.187, 23.407], [7.243, 0.913, 17.325], [0.4, 9.58, 15.823], [4.122, 10.146, 18.775], [10.055, 8.133, 19.077], [6.828, 2.701, 22.488], [7.726, 9.155, 14.858], [9.317, 4.596, 12.098], [5.921, 4.32, 16.759], [9.184, 10.106, 19.578], [8.1, 10.03, 18.138], [10.391, 8.16, 14.675], [1.395, 2.08, 14.788], [7.866, 6.836, 15.729], [6.099, 2.808, 12.995], [8.316, 8.25, 18.007], [3.601, 5.046, 17.841], [2.587, 9.817, 17.983], [4.544, 4.667, 13.607], [8.777, 7.657, 14.452], [6.417, 8.034, 15.432], [3.393, 8.263, 15.139], [4.62, 1.042, 16.561], [7.59, 6.651, 17.543]]}, "structure_after_r2SCAN": {"cell_angstrom": [10.5, 10.5, 29.0], "elements": "Si Si O O Si O Si O Si Si O O O O O O Si O O Si O O Si O O O O O Si O O O O Si O O Si Si O O Si O Si Si O O Si Si O O O O O O Si O O O O O O O Si O O Si O Si Si O O Si O O O O O O Hf O Hf O O O Hf O O O O O O O Hf O O Hf O O O Hf O Hf Hf Hf Hf O Hf O Hf Hf O Hf O O O O O Hf O O Hf Hf O O Hf Hf O O O O O O O O O Hf Hf O O O Hf O Hf Hf O O O O Al O Ag O Ag O O Al O Al Al Al O Al", "tags": "010100001110000111011110010011111110011000011100010101100011100111101110222111122111211111221222111121221221211221212112212121111211122211211112111111111111111111", "positions_angstrom": [[4.026, 0.804, 6.242], [8.214, 5.656, 11.887], [7.85, 9.579, 5.396], [8.01, 6.088, 10.297], [6.425, 9.243, 6.153], [7.815, 1.216, 8.61], [9.622, 6.257, 6.071], [5.628, 2.714, 8.889], [3.868, 7.942, 12.1], [2.632, 2.641, 10.846], [1.055, 5.856, 11.688], [0.784, 2.546, 5.551], [5.471, 4.987, 5.602], [0.204, 5.222, 5.371], [9.85, 6.064, 7.69], [5.068, 6.844, 12.069], [7.2, 2.479, 9.343], [1.807, 9.928, 9.602], [6.724, 6.075, 7.663], [7.128, 5.395, 9.105], [10.48, 4.347, 9.789], [3.572, 3.854, 10.339], [0.319, 4.449, 11.367], [9.876, 7.841, 5.724], [8.093, 5.905, 5.562], [4.319, 9.519, 11.912], [2.8, 4.302, 5.49], [1.184, 4.244, 7.564], [5.504, 5.655, 13.081], [7.652, 1.951, 10.864], [1.349, 6.484, 9.185], [2.172, 1.936, 9.468], [3.02, 3.066, 15.637], [4.69, 4.027, 9.187], [5.666, 5.161, 9.773], [3.598, 0.368, 7.775], [8.024, 10.09, 8.519], [1.423, 7.084, 10.691], [3.04, 7.858, 13.462], [4.524, 2.376, 6.086], [1.084, 0.961, 5.854], [5.212, 10.276, 5.769], [9.383, 9.387, 5.966], [8.51, 0.503, 11.12], [6.839, 4.947, 12.454], [3.534, 1.628, 11.754], [1.238, 4.073, 5.952], [2.177, 0.593, 8.564], [4.113, 4.438, 7.743], [4.999, 8.901, 15.185], [6.049, 7.687, 5.755], [2.938, 7.568, 10.846], [2.629, 0.649, 5.373], [8.035, 9.78, 10.11], [4.87, 0.078, 15.098], [6.734, 9.429, 7.756], [9.28, 9.691, 7.571], [1.032, 0.646, 7.442], [7.832, 3.915, 8.916], [1.355, 3.221, 11.7], [0.414, 8.334, 10.994], [10.432, 10.447, 5.272], [4.257, 4.004, 6.185], [6.186, 0.674, 14.41], [8.501, 6.906, 12.81], [0.852, 9.896, 10.926], [10.138, 0.482, 10.838], [0.467, 5.274, 8.584], [3.328, 0.18, 12.486], [8.26, 0.241, 12.656], [1.768, 10.3, 12.215], [6.55, 6.152, 6.069], [5.494, 9.151, 22.863], [7.959, 7.731, 21.521], [2.944, 9.274, 22.977], [6.574, 2.471, 18.825], [1.206, 5.867, 19.29], [0.243, 0.631, 20.951], [0.085, 0.581, 18.807], [10.467, 9.302, 23.02], [9.795, 0.728, 22.667], [1.322, 9.272, 19.241], [0.258, 7.651, 21.037], [4.061, 2.245, 18.759], [9.562, 4.065, 22.534], [0.564, 7.446, 17.28], [5.982, 7.317, 17.046], [0.224, 4.05, 20.921], [10.339, 0.216, 14.65], [9.395, 2.242, 18.375], [3.055, 5.932, 22.904], [7.983, 3.88, 21.35], [5.478, 0.699, 18.435], [0.559, 2.391, 22.813], [8.428, 5.757, 22.994], [6.715, 9.336, 21.294], [6.558, 9.4, 19.184], [3.586, 0.363, 14.084], [5.382, 4.342, 20.847], [10.156, 4.214, 18.896], [5.523, 0.675, 21.058], [2.012, 6.023, 17.441], [4.198, 7.614, 22.415], [1.888, 2.387, 21.288], [8.265, 0.334, 14.602], [2.711, 7.641, 21.001], [1.6, 9.337, 21.37], [1.287, 2.401, 19.273], [4.25, 0.428, 22.668], [7.8, 2.713, 17.126], [1.022, 4.167, 17.34], [9.62, 7.406, 22.572], [0.368, 5.817, 22.876], [5.55, 6.389, 14.54], [2.789, 4.179, 21.06], [8.518, 4.576, 17.58], [5.776, 1.118, 23.675], [2.478, 2.566, 17.572], [3.157, 6.213, 15.703], [8.646, 2.337, 23.376], [6.924, 5.706, 21.477], [5.297, 4.016, 18.798], [8.034, 0.247, 21.946], [6.375, 5.823, 18.969], [4.318, 4.315, 22.569], [5.146, 7.793, 18.759], [3.261, 7.456, 18.213], [2.484, 8.935, 16.15], [9.212, 5.914, 19.639], [3.474, 2.392, 22.738], [1.754, 0.57, 17.489], [5.43, 7.593, 20.768], [8.308, 2.191, 15.325], [5.547, 6.144, 22.851], [2.728, 0.523, 21.146], [1.682, 5.841, 21.306], [4.35, 4.536, 15.569], [9.703, 9.997, 17.172], [6.006, 3.67, 23.355], [7.251, 0.454, 17.314], [0.484, 9.218, 15.803], [4.153, 9.67, 18.703], [10.069, 7.636, 19.04], [6.836, 2.184, 22.436], [7.778, 8.818, 14.873], [9.365, 4.482, 12.075], [5.951, 3.924, 16.703], [9.213, 9.611, 19.516], [8.116, 9.549, 18.086], [10.453, 7.804, 14.67], [1.378, 1.784, 14.741], [7.893, 6.452, 15.655], [6.287, 2.556, 13.103], [8.341, 7.762, 17.963], [3.613, 4.596, 17.764], [2.609, 9.312, 17.96], [4.602, 4.367, 13.53], [8.829, 7.34, 14.452], [6.462, 7.688, 15.403], [3.485, 7.868, 15.113], [4.617, 0.712, 16.564], [7.582, 6.193, 17.456]]}, "run_times": ["melt and quench of 2 cells with the learned potential PET-MAD, 64 runs (162 atoms): 2,179 to 6,500 s each on 4 vCPUs (AMD EPYC, Intel Xeon).", "r²SCAN relaxation, 127 runs (162 atoms): 92 to 948 s each on 16 vCPUs (AMD EPYC, Intel Xeon).", "HSE06 single point, 4 runs (162 atoms): 328 to 1,134 s each on 16 vCPUs (AMD EPYC, Intel Xeon)."]}